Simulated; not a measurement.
{"formula": "Mg4ZrPd5", "space_group": "P4/mmm", "property": "electric field gradients and quadrupole couplings", "method": {"name": "r²SCAN", "program": "our DFT code", "known_error": "In our tests on 74 crystals, none a known magnet or with a U, 83 quadrupole couplings lay typically 10% from the measured ones, but small ones can be far off, and in four salts with nearly degenerate d orbitals Fe's Mössbauer splittings were mostly 1.6 to 3 times too large."}, "notes": ["The gradients are for atoms at rest. Vzz is the tensor's principal value of largest size. A coupling is the size of eQVzz/h, for the isotope's tabulated quadrupole moment Q (Stone, IAEA, INDC(NDS)-0833, 2021). A site's number counts its element's sites in the structure's order.", "The gradients are those of the magnetic state, whose order, uneven filling of the orbitals or slight distortion can give a site a gradient or an asymmetry that the structure's symmetry forbids. Where it makes a site's atoms differ, the largest is given. An NQR line leaves out the hyperfine field of that order, which would split it."], "caution": "Some of these results are doubtful; see the notes after them.", "structure": {"cell": {"a": 3.11, "c": 16.776}, "sites": [["Mg", "2g", 0, 0, 0.2108], ["Mg", "2g", 0, 0, 0.4039], ["Zr", "1a", 0, 0, 0], ["Pd", "1d", 0.5, 0.5, 0.5], ["Pd", "2h", 0.5, 0.5, 0.1122], ["Pd", "2h", 0.5, 0.5, 0.3077]], "relaxed_in": "r²SCAN", "starting_structure": "a calculated one from the Alexandria database"}, "values": {"sites": {"Mg1": {"Vzz_1e21_V_per_m2": -0.01}, "Mg2": {"Vzz_1e21_V_per_m2": 0.02}, "Zr": {"Vzz_1e21_V_per_m2": -4.04, "asymmetry": 0.0, "isotope": "91Zr", "quadrupole_coupling_size_MHz": 17.2, "highest_NQR_line_MHz": 5.16}, "Pd1": {"Vzz_1e21_V_per_m2": 0.32, "asymmetry": 0.0, "isotope": "105Pd", "quadrupole_coupling_size_MHz": 5.17, "highest_NQR_line_MHz": 1.55}, "Pd2": {"Vzz_1e21_V_per_m2": null}, "Pd3": {"Vzz_1e21_V_per_m2": null}}}, "ground_state": {"method": "r²SCAN", "program": "our DFT code", "energy_above_hull_meV_per_atom": 10, "magnetic_order": "antiferromagnetic", "kind_of_order_is_decided_in_this_method": false}, "notes_on_the_results": {"notes": ["In 10²¹ V/m², Vzz comes out as −0.03 (asymmetry 0.00) at Pd2 and +0.06 (asymmetry 0.00) at Pd3. That isn't given as a value, since it changes much with the k-points.", "At Mg1, a coarser mesh of k-points changes the gradient by 398%.", "At Mg2, a coarser mesh of k-points changes the gradient by 91%.", "The gradient at Pd1 is what is left of large parts that cancel. In our repeats of gradients over 0.3 × 10²¹ V/m² that passed our other checks, our DFT code's and VASP's sizes differed by over a quarter at 3 of 36 sites of Pd and 12 of 55 of Pt.", "At Zr and Pd1, a coarser mesh of k-points may change the gradient by up to a quarter, or by 0.04 × 10²¹ V/m² where it is small.", "At Mg1 the asymmetry comes out as 0.00, with Vzz along c, and 25Mg's coupling and highest NQR line as 0.035 and 0.011 MHz. Only Vzz is given as a value, and it shows only that the gradient is near zero, since in a metal so small a one may be mostly the k-mesh's noise.", "At Mg2 the asymmetry comes out as 0.00, with Vzz along c, and 25Mg's coupling and highest NQR line as 0.094 and 0.028 MHz. Only Vzz is given as a value, and it shows only that the gradient is near zero, since in a metal so small a one may be mostly the k-mesh's noise.", "The remaining notes are on the crystal's structure and ground state.", "The magnetic order is undecided, since the lowest states are too close to rank with confidence. DFT often gives a metal weak moments that the real one lacks, so this one's may not be real."]}, "run_times": {"this_property": ["Our DFT code, r²SCAN single point with electric field gradients, 2 runs (20 atoms, spin-polarised): 53 s (256 k-points) and 2.1 min (578 k-points) on 16 vCPUs (AMD EPYC)."]}}